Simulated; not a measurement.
{"series": "Mo in place of Ru at the grain boundaries of RuAl (CsCl type)", "what_changes": "the boundary", "about": "These values are gathered from the members' own records, and the series may have further members that aren't given here. A pair of members is compared in the methods that have both. The methods disagree on it if two put it in opposite orders, each by more than any stated margin, and it's otherwise too close to tell if one is within that margin. Signs are counted likewise. A percentage is null where the mean size is within the margin. Agreement between methods doesn't show that they're right.", "quantities": [{"quantity": "segregation energy, in eV: the guest's lowest form at the boundary less its lowest in the bulk, so negative where it's bound", "methods_and_checks": ["r²SCAN relaxations, from a learned potential's search, with the other methods as single points on those structures, scaled to their own lattices. They're at 0 K, with one guest in a small periodic cell. A guest is kept to its named sort of site, in the bulk too, though it may prefer another. In our tests on 6 cases in conducting compounds, twice the area moved the lowest segregation energy by 0.03 eV on average (3% of the mean size, and at most 0.05 eV), and the change in the work of separation by 0.02 eV on average (2% of the mean size, and at most 0.03 eV). Harder searches on other potentials found a form over 0.05 eV lower, in the bulk or at the boundary, in 1 of 20 random cases, and on the faces in 1 of 20. The wider cells were of NiAl, RuAl and TiN, the searches were in those, ZrN and TaN, and neither had a silicide or an antisite. Too few measurements could be compared to pass or fail our segregation energies in conducting compounds. Against the only one, a loosely measured free energy in NiAl, r²SCAN bound the guest too strongly, by 438% of the measured size."], "members": [{"member": "Σ3 (112)[1-10] symmetric tilt boundary", "note": "In r²SCAN, at the boundary, the cell without the guest is magnetic, which may be an artefact.", "r²SCAN": -0.69, "PBEsol": -0.69, "RPBE": -0.63}, {"member": "Σ5 (310)[001] symmetric tilt boundary", "r²SCAN": -1.17, "PBEsol": -1.24, "RPBE": -1.13}, {"member": "Σ3 (111)[1-10] symmetric tilt boundary", "r²SCAN": -0.77, "PBEsol": -0.77, "RPBE": -0.75}], "agreement": {"margin": 0.05, "all methods": {"on_each_member's_sign": {"agree": 3, "disagree": 0}, "on_each_pair's_order": {"agree": 3, "disagree": 0}}, "PBEsol against r²SCAN": {"on_each_member's_sign": {"agree": 3, "disagree": 0}, "on_each_pair's_order": {"agree": 3, "disagree": 0}, "mean_difference": -0.0233, "mean_absolute_difference_as_percent_of_the_mean_size": 2.7, "mean_absolute_difference_in_changes_between_members_as_percent_of_their_mean_size": 14.6}, "RPBE against r²SCAN": {"on_each_member's_sign": {"agree": 3, "disagree": 0}, "on_each_pair's_order": {"agree": 3, "disagree": 0}, "mean_difference": 0.04, "mean_absolute_difference_as_percent_of_the_mean_size": 4.6, "mean_absolute_difference_in_changes_between_members_as_percent_of_their_mean_size": 8.3}}}, {"quantity": "change in the ideal work of separation, in eV for each guest, when the boundary is parted into two free faces, with the guest in its lowest form on or just under either face", "methods_and_checks": ["r²SCAN relaxations, from a learned potential's search, with the other methods as single points on those structures, scaled to their own lattices. They're at 0 K, with one guest in a small periodic cell. A guest is kept to its named sort of site, in the bulk too, though it may prefer another. In our tests on 6 cases in conducting compounds, twice the area moved the lowest segregation energy by 0.03 eV on average (3% of the mean size, and at most 0.05 eV), and the change in the work of separation by 0.02 eV on average (2% of the mean size, and at most 0.03 eV). Harder searches on other potentials found a form over 0.05 eV lower, in the bulk or at the boundary, in 1 of 20 random cases, and on the faces in 1 of 20. The wider cells were of NiAl, RuAl and TiN, the searches were in those, ZrN and TaN, and neither had a silicide or an antisite. Too few measurements could be compared to pass or fail our changes to cohesion in conducting compounds. r²SCAN had the right sign for 0 of 2 guests that mechanical tests find to strengthen NiAl's boundaries, or for 2 of 2 with the guest left where the cut finds it. No other compound was checked."], "members": [{"member": "Σ3 (112)[1-10] symmetric tilt boundary", "note": "In r²SCAN, at the boundary, the cell without the guest is magnetic, which may be an artefact. In r²SCAN, on the faces, the cell without the guest is magnetic, which may be an artefact.", "r²SCAN": -0.71, "PBEsol": -0.9, "RPBE": -0.71}, {"member": "Σ5 (310)[001] symmetric tilt boundary", "note": "In r²SCAN, PBEsol and RPBE, on the faces, the cell without the guest is magnetic, and the guest can change its moments.", "r²SCAN": -0.26, "PBEsol": -0.26, "RPBE": -0.19}, {"member": "Σ3 (111)[1-10] symmetric tilt boundary", "note": "A form that counts on the faces moves three or more of the host's atoms by over 0.6 Å in this narrow cell, so its energy may depend on the coverage. In r²SCAN, PBEsol and RPBE, on the faces, the cell without the guest is magnetic, and the guest can change its moments. So its faces are metastable, and the value of a guest that disturbs them is unsure by up to about 0.8 eV. ", "r²SCAN": -1.07, "PBEsol": -1.73, "RPBE": -1.34}], "agreement": {"margin": 0.05, "all methods": {"on_each_member's_sign": {"agree": 3, "disagree": 0}, "on_each_pair's_order": {"agree": 3, "disagree": 0}}, "PBEsol against r²SCAN": {"on_each_member's_sign": {"agree": 3, "disagree": 0}, "on_each_pair's_order": {"agree": 3, "disagree": 0}, "mean_difference": -0.283, "mean_absolute_difference_as_percent_of_the_mean_size": 41.7, "mean_absolute_difference_in_changes_between_members_as_percent_of_their_mean_size": 81.5}, "RPBE against r²SCAN": {"on_each_member's_sign": {"agree": 3, "disagree": 0}, "on_each_pair's_order": {"agree": 3, "disagree": 0}, "mean_difference": -0.0667, "mean_absolute_difference_as_percent_of_the_mean_size": 16.7, "mean_absolute_difference_in_changes_between_members_as_percent_of_their_mean_size": 42.0}}}]}